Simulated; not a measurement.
{"formula": "C24H24N2O12", "space_group": "P-1", "property": "refractive index and optical absorption", "method": {"name": "r²SCAN+rVV10 by independent particles, moved to HSE06's gap, without excitons, local fields, phonons or spin–orbit coupling", "program": "dft", "known_error": "In our tests on three crystals of molecules or rare-gas atoms the refractive index was 6 to 9% too high, partly because their relaxed cells are denser than the measured ones."}, "notes": ["Local fields, which are strong in a molecule or a molecular ion, would lower the index most along its bonds, and can halve the birefringence, though they hardly changed a carbonate's.", "The onsets rest on HSE06's gap, which is too narrow in such crystals, and leave out excitons, which lower a real edge and so take back much of that error, or reverse it. In our two tests, that gap lay 0.3 and 0.4 eV above the measured edge of absorption.", "Coordinates of k are in the reciprocal axes of the conventional cell."], "caution": "The crystal's structure or ground state is in some doubt; see the notes after the results.", "values": {"refractive_index_at_long_wavelengths": 1.89, "electronic_permittivity": 3.56, "refractive_index_at_589_nm": 2.29, "refractive_index_at_589_nm_by_polarisation": {"at 37° from a": 1.9, "at 48° from b": 2.09, "at 42° from b": 2.79}, "birefringence_at_long_wavelengths": 0.484, "birefringence_at_589_nm": 0.888, "abbe_number": null, "onset_of_direct_absorption_at_1_per_μm_eV": 2.16, "onset_above_band_gap_eV": 0.01, "onset_of_direct_absorption_at_10_per_μm_eV": 2.17, "direct_absorption_at_589_nm_per_μm": 0, "efficiency_of_an_ideal_solar_cell_0.5_μm_thick_by_direct_absorption_percent": 10.7}, "structure": {"cell": {"a": 7.356, "b": 8.595, "c": 8.789, "alpha": 81.16, "beta": 73.56, "gamma": 80.25}, "sites": [["C", "2i", -0.001, 0.2424, 0.164], ["C", "2i", 0.0478, 0.2065, 0.0079], ["C", "2i", 0.0797, 0.3619, 0.2032], ["C", "2i", 0.1811, 0.2871, 0.8897], ["C", "2i", 0.2128, 0.4432, 0.0843], ["C", "2i", 0.236, 0.2447, 0.7239], ["C", "2i", 0.263, 0.4057, 0.9283], ["C", "2i", 0.26, 0.9617, 0.3478], ["C", "2i", 0.3297, 0.9269, 0.1927], ["C", "2i", 0.4448, 0.1693, 0.2958], ["C", "2i", 0.4621, 0.0169, 0.0836], ["C", "2i", 0.4814, 0.8593, 0.8613], ["H", "2i", -0.0186, 0.1173, 0.9768], ["H", "2i", 0.0776, 0.6347, 0.5769], ["H", "2i", 0.1368, 0.9381, 0.737], ["H", "2i", 0.1588, 0.8957, 0.4372], ["H", "2i", 0.2638, 0.5579, 0.239], ["H", "2i", 0.2571, 0.1087, 0.5168], ["H", "2i", 0.2788, 0.8296, 0.1595], ["H", "2i", 0.3107, 0.4857, 0.4866], ["H", "2i", 0.3669, 0.4686, 0.8381], ["H", "2i", 0.4196, 0.63, 0.4042], ["H", "2i", 0.3834, 0.7818, 0.9386], ["H", "2i", 0.4824, 0.2623, 0.3465], ["O", "2i", 0.0412, 0.4008, 0.3527], ["O", "2i", 0.127, 0.8317, 0.7135], ["O", "2i", 0.1584, 0.1347, 0.6943], ["O", "2i", 0.2933, 0.5567, 0.1222], ["O", "2i", 0.2967, 0.5896, 0.4237], ["O", "2i", 0.358, 0.3155, 0.6163], ["N", "2i", 0.3186, 0.0808, 0.3959]], "relaxed_in": "r²SCAN+rVV10", "starting_structure": "a measured one from the Crystallography Open Database"}, "ground_state": {"method": "r²SCAN+rVV10", "program": "dft", "energy_above_hull_meV_per_atom": 185, "magnetic_order": "none"}, "notes_on_the_results": {"notes": ["Every transition is moved up by 0.72 eV, which makes the least direct gap 2.16 eV, as in HSE06. That is also its band gap, to within 0.02 eV.", "The transition across r²SCAN+rVV10's least direct gap, at a point near k = (0.33, 0.56, 0.58), is weak: its Kane energy 2|p|²/m is 0.09 eV, as a mean over polarisations. The first transition at that point whose mean Kane energy is 1 eV or more lies 2.38 eV higher. But absorption is strong just above that gap, so the transition across the least direct gap doesn't describe the edge.", "The polarisations' onsets lie close together: their spread, from where one reaches 1 per μm to where all do, is 0.03 eV.", "Up to 9 eV, the mean ε₂, smoothed by 0.1 eV, has 6 peaks, of which the lowest in energy and the most prominent are 3.3 at 4.1 eV, 4.6 at 4.6 eV, 2.7 at 5.5 eV and 4.1 at 5.9 eV.", "The mean index doesn't rise from 656 nm to 486, where it is 2.03 and 1.87, so it has no Abbe number.", "Sunlight (AM1.5G) offers 11.5 mA/cm² above the band gap of 2.15 eV, of which a film 500 nm thick on a mirror, with no reflection at its front, absorbs 6.3. With only the radiative loss of a perfect absorber with that gap, a film's efficiency would be 10.7%.", "The remaining notes are on the crystal's structure and ground state.", "Its volume ends 7% smaller than in the measured structure from which it began. The calculation leaves out thermal and zero-point expansion.", "In our tests on crystals of molecules, so narrow a gap in r²SCAN+rVV10 was typically 25 to 40% narrower than HSE06's, which may itself be too narrow."]}, "run_times": {"this_property": ["HSE06 single point with band energies (62 atoms, 24 k-points, bands at 7 k-points): 26 s on 32 vCPUs (AMD EPYC).", "r²SCAN+rVV10 single point with independent-particle optics (62 atoms, 36 k-points, 237 bands, k·p interpolation between the k-points): 26 s on 16 vCPUs (AMD EPYC).", "r²SCAN+rVV10 single point with independent-particle optics (62 atoms, 36 k-points, 1 k-point for the optics, 73 empty bands): 37 s on 16 vCPUs (Intel Xeon).", "Together these used 31 vCPU-minutes."]}}